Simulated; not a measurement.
{"property": "segregation of a dopant, solute or vacancy to a planar fault", "host": "Ir", "host_structure": "fcc", "fault": "intrinsic stacking fault on (1 1 1)", "guest": "Hf on a site of Ir", "series": ["Guests on sites of Ir at the intrinsic stacking fault on (1 1 1) in fcc Ir"], "definition": "A segregation energy is that of the cell with the guest at a site, less that with it at the reference, 12.2 Å from the fault's middle. A negative one means that the fault binds the guest.", "method": "r²SCAN, with plane waves and PAW, in a fixed periodic cell of 132 sites, in which the faults lie 24 Å apart and the guest 9.4 Å from its images. The learned potential PET-MAD, which knows no charge, relaxed 15 starts, with the guest or its neighbours pushed off each site. r²SCAN relaxed every atom, from each ideal site, keeping each start's symmetry. The plane waves faded out smoothly about a cutoff of 570 eV, with Gaussian smearing of 0.2 eV, and energies are taken to zero width. It was relaxed on 4×4×1 k-points, and its energy is on 7×7×2. The DFT code's search for lower electronic states ran on each final structure, on the coarser mesh, and included magnetic ones. PBEsol and RPBE repeated the main sites as single points on r²SCAN's structures, at 330 and 330 eV. The structures were scaled by 0.996 for PBEsol and 1.011 for RPBE, which brings the pure host to that functional's own volume. There is no spin–orbit coupling, and no vibration or temperature. Neighbours are listed out to 3.32 Å, or to 1.22 times the nearest one's distance if that is more.", "known_errors": "No segregation energy has been checked directly. The changes that they imply in an intrinsic fault's energy missed their check against four measured alloys of Cu and Ag, with 5 to 10% of solute: all fell, as measured, but the median error was 75% (8 mJ/m²), and the three of Cu fell too far. Wider or longer cells, or denser k-meshes, moved the energies of ten substitutional solutes in nonmagnetic elemental metals by 0.005 eV (5%) on average, and at most by 0.02. Larger cells weren't tried in compounds. A search with three times the starts and no symmetry changed one of 13 cases drawn at random, none of them an interstitial, by over 0.01 eV. That was Ni in TiN, by 0.06, which can leave its site in several directions. A metal's expansion is an estimate, corrected by the finer mesh's stress and a guessed stiffness, and can differ by 0.05 Å from its relaxed structure's.", "segregation_energy_on_the_site_nearest_the_fault's_middle_eV": {"r2SCAN": -0.38, "PBEsol": -0.356, "RPBE": -0.329}, "agreement": "The methods agree on the sign. They span 0.051, or 14% of their mean size.", "sites": [{"height_ang": -1.12, "segregation_energy_eV": {"r2SCAN": -0.38, "PBEsol": -0.356, "RPBE": -0.329}, "r2SCAN": {"without_the_guest": {"stacking": "hexagonal", "neighbours_ang": "9 Ir at 2.718, 3 Ir at 2.741", "bader_charge_e": -0.02}, "neighbours_ang": "3 Ir at 2.734, 6 Ir at 2.744, 3 Ir at 2.763", "move_off_the_site_ang": 0.05, "bader_charge_e": 1.84, "segregation_on_the_coarser_mesh_eV": -0.414}}, {"height_ang": -3.34, "segregation_energy_eV": {"r2SCAN": -0.219, "PBEsol": -0.185, "RPBE": -0.178}, "r2SCAN": {"without_the_guest": {"stacking": "cubic", "neighbours_ang": "6 Ir at 2.715, 6 Ir at 2.719", "bader_charge_e": 0.02}, "neighbours_ang": "9 Ir at 2.731, 3 Ir at 2.769", "move_off_the_site_ang": 0.04, "bader_charge_e": 1.85, "segregation_on_the_coarser_mesh_eV": -0.216}}, {"height_ang": -5.55, "segregation_energy_eV": {"r2SCAN": 0.059}, "r2SCAN": {"without_the_guest": {"stacking": "cubic", "neighbours_ang": "3 Ir at 2.713, 9 Ir at 2.720", "bader_charge_e": 0.0}, "neighbours_ang": "6 Ir at 2.733, 6 Ir at 2.745", "move_off_the_site_ang": 0.01, "bader_charge_e": 1.84, "segregation_on_the_coarser_mesh_eV": 0.069}}, {"height_ang": -10.0, "segregation_energy_eV": {"r2SCAN": -0.015}, "r2SCAN": {"without_the_guest": {"stacking": "cubic", "neighbours_ang": "12 Ir at 2.719", "bader_charge_e": 0.0}, "neighbours_ang": "6 Ir at 2.733, 6 Ir at 2.746", "move_off_the_site_ang": 0.0, "bader_charge_e": 1.84, "segregation_on_the_coarser_mesh_eV": -0.001}}, {"height_ang": -12.22, "role": "the reference", "stands_at_eV": 0.0, "r2SCAN": {"without_the_guest": {"stacking": "cubic", "neighbours_ang": "12 Ir at 2.719", "bader_charge_e": 0.0}, "neighbours_ang": "6 Ir at 2.733, 6 Ir at 2.746", "move_off_the_site_ang": 0.0, "bader_charge_e": 1.84}}], "change_in_the_fault's_energy_for_each_percent_of_those_sites_mJ_per_m2": {"about": "It's an estimate for dilute guests spread at random, with no segregation. One part sums the energies on the 6 atomic planes of Ir nearest the fault, and is uncertain by about 2.3, from the reference alone. The other is from the clean fault's energies in the DFT code under biaxial strains of ±2%, as each per cent changes the lattice by +0.109%, taken as alike along all axes.", "r2SCAN": -28.8, "its_parts": {"from_the_sites": -27.0, "from_the_lattice": -1.8}}, "relaxation_volume_at_the_reference_from_the_cell's_pressure_r2SCAN_ang3": 4.6, "clean_fault_r2SCAN": {"energy_mJ_per_m2": 437, "expansion_along_the_normal_ang": 0.01, "volume_for_each_site_ang3": 14.22}, "perfect_crystal_r2SCAN": {"space_group": "Fm-3m (225)", "unstrained_cell_to_which_the_indices_refer": {"a_ang": 3.845, "b_ang": 3.845, "c_ang": 3.845, "alpha": 90.0, "beta": 90.0, "gamma": 90.0}, "bulk_modulus_at_fixed_shape_and_sites_GPa": 377}, "structures_r2SCAN": {"about": "The atoms are those nearest the guest, in Å from it, with z along the fault's normal.", "cell_ang": [[8.157, -4.709, 0.0], [0.0, 9.419, 0.0], [0.0, 0.0, 24.431]], "at_a_height_of_-1.12_ang": ["Hf 0.000 0.000 0.000", "Ir 1.401 0.809 2.204", "Ir 0.000 -1.618 2.204", "Ir -1.401 0.809 2.204", "Ir 1.369 2.378 -0.050", "Ir 2.744 -0.003 -0.050", "Ir -1.375 -2.375 -0.050", "Ir 1.375 -2.375 -0.050", "Ir -2.744 -0.003 -0.050", "Ir -1.369 2.378 -0.050", "Ir 1.365 0.788 -2.269", "Ir 0.000 -1.576 -2.269", "Ir -1.365 0.788 -2.269", "Ir -2.712 -1.566 2.198", "Ir 2.712 -1.566 2.198", "Ir 0.000 3.132 2.198", "Ir -2.711 -1.565 -2.261", "Ir 2.711 -1.565 -2.261", "Ir 0.000 3.130 -2.261", "Ir 0.000 0.000 4.401", "Ir 1.366 -3.926 2.201", "Ir -2.717 3.146 2.201", "Ir 4.078 2.354 -0.052", "Ir 0.000 -4.709 -0.052", "Ir -4.078 2.354 -0.052", "Ir 2.721 3.137 -2.272", "Ir 4.078 0.788 -2.272", "Ir -1.356 -3.925 -2.272", "Ir 1.356 -3.925 -2.272", "Ir -4.078 0.788 -2.272"], "at_the_reference": ["Hf 0.000 0.000 0.000", "Ir 1.366 2.367 0.000", "Ir 2.733 0.000 0.000", "Ir -1.366 -2.367 0.000", "Ir 1.366 -2.367 0.000", "Ir -2.733 0.000 0.000", "Ir -1.366 2.367 0.000", "Ir 1.370 0.791 -2.244", "Ir -1.370 -0.791 2.244", "Ir 1.370 -0.791 2.244", "Ir 0.000 -1.582 -2.244", "Ir 0.000 1.582 2.244", "Ir -1.370 0.791 -2.244", "Ir 2.715 1.568 2.218", "Ir -2.715 -1.568 -2.218", "Ir 0.000 -3.135 2.218", "Ir 2.715 -1.568 -2.218", "Ir -2.715 1.568 2.218", "Ir 0.000 3.135 -2.218", "Ir 4.078 2.355 0.000", "Ir 0.000 4.709 0.000", "Ir 4.078 -2.355 0.000", "Ir 2.722 -3.139 2.225", "Ir 1.358 -3.927 -2.225", "Ir -1.358 3.927 2.225", "Ir -2.722 3.139 -2.225", "Ir 1.359 0.785 4.446", "Ir -1.359 -0.785 -4.446", "Ir 0.000 -1.569 4.446", "Ir 1.359 -0.785 -4.446"]}, "run_times": ["r²SCAN relaxation of the perfect crystal, in the DFT code (1 atoms): 14 s on 8 vCPUs (AMD EPYC).", "r²SCAN relaxation of a fault, with single points of it and of the perfect crystal, in the DFT code, in which at least one calculation stopped for want of memory (11 atoms): 489 s on 16 vCPUs (AMD EPYC).", "a search of a guest's sites and forms on the learned potential PET-MAD (132 atoms): 73 s on 16 vCPUs (AMD EPYC).", "r²SCAN runs of the wide cell without a guest, in the DFT code, 2 runs (132 atoms): 164 to 470 s each on 16 vCPUs (AMD EPYC).", "r²SCAN relaxation and single point of a guest at one site, in the DFT code, 5 runs (132 atoms): 1,644 to 3,233 s each on 16 vCPUs (AMD EPYC).", "PBEsol search for the perfect crystal's volume, in the DFT code (1 atoms): 5 s on 8 vCPUs (AMD EPYC).", "PBEsol single points on r²SCAN's structures, in the DFT code, 3 runs (132 atoms): 459 to 801 s each on 16 vCPUs (AMD EPYC).", "RPBE search for the perfect crystal's volume, in the DFT code (1 atoms): 4 s on 8 vCPUs (AMD EPYC).", "RPBE single points on r²SCAN's structures, in the DFT code, 3 runs (132 atoms): 372 to 801 s each on 16 vCPUs (AMD EPYC)."]}